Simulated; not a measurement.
{"formula": "ScAl3", "space_group": "Pm-3m", "property": "the elastic constants, and the bulk, shear and Young's moduli", "method": {"name": "small strains, starting from the crystal as relaxed in RPBE", "program": "our DFT code", "run_in": "RPBE", "as_run": ["Our DFT code strained the relaxed crystal, in RPBE."], "in_general": "The cell is strained slightly along each independent direction, its atoms are relaxed, and the elastic constants are read from the stresses, in the ground state's own method and magnetic order. The moduli are Hill's means for a dense polycrystal at 0 K. They say how a perfect crystal gives at first, and nothing of when it yields or breaks. Our DFT code, VASP or ABINIT gives the forces and stresses, and our own scripts fit the constants to them. Outside our DFT code they also relax the atoms, and they correct VASP's stress for its cutoff."}, "notes": ["Our DFT code strained the relaxed crystal, in RPBE."], "values": {"bulk_modulus_in_GPa": 83, "shear_modulus_in_GPa": 66, "Young's_modulus_in_GPa": 157}, "structure": {"cell": {"a": 4.138}, "sites": [["Sc", "1a", 0, 0, 0], ["Al", "3c", 0, 0.5, 0.5]], "relaxed_in": "RPBE", "starting_structure": "a calculated one from the Materials Project"}, "notes_on_the_results": {"notes": ["Elastic constants in GPa (atoms relaxed under strains of about 2%): C₁₁ = 171, C₁₂ = 38.4, C₄₄ = 66.3.", "A polycrystal, by Hill's mean: bulk modulus 82.7 GPa, shear modulus 66.4 GPa, Young's modulus 157 GPa, Poisson's ratio 0.18."]}, "run_times": {"this_calculation": ["Our DFT code, RPBE relaxation in a fixed cell for the elastic constants, 2 runs (4 atoms, 18×18×18 k-mesh, 1 step): 3 to 4 s each on 16 vCPUs."]}}